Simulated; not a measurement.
{"formula": "SrMg2WN4", "space_group": "Pmn2_1", "property": "piezoelectric response", "method": {"name": "r²SCAN, from the Berry phases and stresses of strained cells, the Born charges and the vibrations at Γ, at 0 K", "program": "dft", "known_error": "In our tests of r²SCAN on three crystals like wurtzite, d₃₃ was 2 to 20% from the measured one, and a soft crystal's coefficients, or those whose electrons' and atoms' parts largely cancel, can be much further off."}, "notes": ["The coefficients are the independent ones of one domain, in Voigt's notation, with x along a and y in the plane of a and b. e is for a held strain, and d for a free crystal. Both change sign in the inverted crystal.", "The values leave out spin–orbit coupling.", "The remaining notes are on the crystal's structure and ground state.", "The gap in r²SCAN is typically 20 to 30% too narrow, by our tests."], "structure": {"cell": {"a": 7.481, "b": 5.738, "c": 5.477}, "sites": [["Sr", "2a", 0, 0.1852, 0], ["Mg", "4b", 0.2472, 0.3285, 0.4843], ["W", "2a", 0, 0.804, 0.477], ["N", "2a", 0, 0.1317, 0.5234], ["N", "2a", 0, 0.7573, 0.139], ["N", "4b", 0.2014, 0.6643, 0.6108]], "relaxed_in": "r²SCAN", "starting_structure": "a calculated one from the Alexandria database"}, "values": {"largest_longitudinal_e_C_per_m2": 0.78, "largest_longitudinal_d_pC_per_N": 7.4, "largest_shear_d_pC_per_N": 16.4, "size_of_hydrostatic_d_pC_per_N": 1.7, "largest_longitudinal_g_mV_m_per_N": 74.7, "largest_thickness_coupling_k2_percent": 3.7, "largest_shear_thickness_coupling_k2_percent": 9.2, "largest_clamped_film_e31f_C_per_m2": 0.9, "largest_harvesting_figure_GPa": 8.8, "e_C_per_m2": {"e15": 0.11, "e24": 0.55, "e31": 0.39, "e32": 0.23, "e33": -0.78}, "d_pC_per_N": {"d15": 1.7, "d24": 16.4, "d31": 5.6, "d32": 0.1, "d33": -7.4}, "elastic_constants_GPa": {"C11": 193, "C12": 110, "C13": 93.5, "C22": 128, "C23": 52.9, "C33": 177, "C44": 33.8, "C55": 66.6, "C66": 67.9}}, "ground_state": {"method": "r²SCAN", "program": "dft", "energy_above_hull_meV_per_atom": 23, "magnetic_order": "none"}, "notes_on_the_results": {"notes": ["The longitudinal e is largest in size along c, at −0.78 C/m². Of that, +0.68 comes from the electrons with the atoms held, and −1.46 from the atoms' shifts, to which the vibration at 724 cm⁻¹ (92% N, by kinetic energy) gives −0.77.", "A plate's most nearly longitudinal thickness vibration has a coupling k² of up to 3.7%, with the plate's normal along c. Along it, the static permittivity with the cell held is 10.2, and the stiffness against stretching is 177 GPa. A shear thickness vibration's k² is up to 9.2%, with the normal along b. Its motion is along (x, y, z) = (0.00, 0.00, 1.00), with an e of 0.55 C/m² in size and a stiffness at zero field of 33.8 GPa. The static permittivity along that normal is 10.1.", "In a film that its substrate holds in the plane, the transverse coefficient e₃₁,f, which is the charge on its faces for a stretch in the plane, is up to 0.90 C/m² in size, with the film's normal along (x, y, z) = (0.00, 0.89, 0.45). With that normal, e₃₁,f is −0.90 C/m² for a stretch along (x, y, z) = (0.00, −0.45, 0.89), against −0.15 for one across that. Of the −0.90, +0.43 comes from the electrons with the atoms held, and −1.33 from the atoms' shifts. The harvesting figure e₃₁,f²/ε is up to 8.8 GPa, with the normal along (x, y, z) = (0.00, 0.89, 0.45), where the film's relative permittivity is 10.3.", "In size, the largest longitudinal d is 7.4 pC/N, along c. The largest voltage coefficient g of a plate with electrodes on its faces, which is d over the free crystal's permittivity, both along its normal, is 74.7 mV m/N, along c. The largest shear coefficient of any cut is 16.4 pC/N in size, with the field along b, and the shear in a plane that contains the field. The hydrostatic coefficient, which is the polarisation that an equal pressure on all sides gives, is 1.7 pC/N in size. For a field along the polar axis, in whichever sense gives the larger result, the least of the three principal strain coefficients is −5.6 pC/N."]}, "run_times": {"this_property": ["r²SCAN DFPT Γ-point phonons, permittivity and Born charges with their ground state (16 atoms, 36 k-points, further k-points of its own for the field's response): 41 s on 16 vCPUs (AMD EPYC).", "r²SCAN single point with Berry-phase polarisation, 7 runs (16 atoms, 100 k-points): 23 to 30 s each on 4 vCPUs, summing to 3.1 min.", "Together these used 24 vCPU-minutes."]}}